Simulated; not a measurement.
{"formula": "ZrS2", "space_group": "P6_3mc", "property": "self-trapping of a carrier as a small polaron", "of": {"carrier": "hole"}, "method": {"name": "r²SCAN+rVV10 supercell at one k-point, searched from several distortions in PBEsol, with the carrier's self-interaction avoided by taking its energy from an orbital of the distorted, neutral cell and its forces from a run with a twentieth of it", "program": "VASP 6.6.1, with our DFT code for the permittivities", "known_error": "In 34 cases in oxides and halides, of which only three were free holes, it agreed with measurement on whether a carrier traps itself."}, "notes": ["A starting distortion around a single atom was calculated for S, and for no other element.", "The remaining notes are on the crystal's structure and ground state.", "The gap in r²SCAN+rVV10 is typically 20 to 30% too narrow, by our tests."], "structure": {"cell": {"a": 3.677, "c": 11.854}, "sites": [["Zr", "2b", "1/3", "2/3", 0], ["S", "2a", 0, 0, 0.1216], ["S", "2b", "1/3", "2/3", 0.3785]], "relaxed_in": "r²SCAN+rVV10", "starting_structure": "a calculated one from the Open Quantum Materials Database"}, "values": {"trapping_energy_eV": 0.0}, "ground_state": {"method": "r²SCAN+rVV10", "program": "our DFT code", "energy_above_hull_meV_per_atom": 0, "magnetic_order": "none"}, "notes_on_the_results": {"notes": ["The supercell has 54 atoms, and its images lie 11.0 Å apart. In that cell, at one mean-value k-point, away from Γ, VASP relaxed four starting distortions with PBEsol, and then with r²SCAN+rVV10 the lowest that stayed localised and the likeliest that didn't. In r²SCAN+rVV10, at that k-point, the undistorted cell's highest filled orbital is 96% on S, counting only what lies within spheres about the atoms.", "No self-trapped hole was found. PBEsol kept the hole on a pair of S that were 3.56 Å apart, but in r²SCAN+rVV10 it spread too far to count as localised. So the trapping energy is given as 0. A large polaron, wider than the cell, isn't ruled out."]}, "run_times": {"this_property": ["Our DFT code, r²SCAN single point, 2 runs (6 atoms): 6 s (72 k-points) and 8 s (400 k-points) on 4 vCPUs (AMD EPYC).", "Our DFT code, r²SCAN single point with band energies, 3 runs (6 atoms, 72 k-points): from 6 s (bands at 24 k-points) to 9 s (bands at 64 k-points) on 4 vCPUs (AMD EPYC), summing to 22 s.", "Our DFT code, r²SCAN DFPT Γ-point phonons, permittivity and Born charges with their ground state (6 atoms, 192 k-points, 576-point k-mesh for the density and further k-points of its own for the field's response): 22 s on 16 vCPUs (AMD EPYC).", "pydefect, finite-size charge corrections, 6 runs: 3 to 4 s each on 4 vCPUs (AMD EPYC), summing to 23 s."]}}